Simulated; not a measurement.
{"formula": "CuPtSbSe3", "space_group": "P2_12_12_1", "property": "spin–orbit splittings at the band edges", "method": {"name": "r²SCAN with spin–orbit coupling", "program": "dft", "known_error": "In our tests on 11 semiconductors with no atom heavier than tellurium, r²SCAN's split-off energies were typically 5% under the measured ones (in Carrier and Wei, arXiv:cond-mat/0403409), while its gaps are usually too narrow, and its spin splittings have had only one test against measurement (Sakano et al., arXiv:1205.3005)."}, "notes": ["The bands, and so the gap, were made self-consistent with spin–orbit coupling, with no atom moved.", "Coordinates of k are in the reciprocal axes of the conventional cell.", "The remaining notes are on the crystal's structure and ground state.", "r²SCAN puts Cu's and Ag's filled d levels too high, so such a compound's gap is typically 0.6 to 1.1 eV too narrow, and can close."], "caution": "The crystal's structure or ground state is in some doubt; see the notes after the results.", "values": {"r²SCAN_gap_without_the_coupling_eV": 0.55, "r²SCAN_gap_with_the_coupling_eV": 0.5, "valence_top_at": "near k = (0.34, 0, 0)", "conduction_bottom_at": "near k = (0.31, 0, 0)", "valence_spin_splitting_meV": 91, "conduction_spin_splitting_meV": 31}, "structure": {"cell": {"a": 5.078, "b": 7.986, "c": 13.235}, "sites": [["Cu", "4a", 0.033, 0.1142, 0.4435], ["Pt", "4a", 0.0165, 0.6403, 0.7471], ["Sb", "4a", 0.0917, 0.1287, 0.1406], ["Se", "4a", 0.2369, 0.1392, 0.9146], ["Se", "4a", 0.2447, 0.6295, 0.9119], ["Se", "4a", 0.2523, 0.6165, 0.2013]], "relaxed_in": "r²SCAN", "starting_structure": "a calculated one from the Open Quantum Materials Database"}, "ground_state": {"method": "r²SCAN", "program": "dft", "energy_above_hull_meV_per_atom": 20, "magnetic_order": "none"}, "notes_on_the_results": {"notes": ["Without the coupling, neither edge is a threefold level that lies clear of the other bands, so no split-off energy is given.", "Spins at the valence edge: the band's two branches lie 91 meV apart. The edge lies 0.193 Å⁻¹ from the zone-boundary point k = (0.5, 0, 0), where time reversal makes them meet, and 202 meV higher than the band there. That is more than the splitting, so the edge has been moved by something else, and no linear coefficient describes it. Close to that point the band's branches part by 2αk, with α of 1.90 eV Å along [1 0 0] and next to nothing across it, which doesn't count as the edge's.", "Spins at the conduction edge: the band's two branches lie 31 meV apart, with their spins along [1 0 0]. The edge is a valley away from the k-points at which time reversal makes them meet, so it has no linear coefficient. Of such points the band comes nearest to the edge at Γ, 121 meV higher, near which its branches part by 2αk, with α of 0.66 eV Å along [0 0 1], 0.54 along [1 0 0], and 0.09 at right angles to both.", "The remaining notes are on the crystal's structure and ground state.", "The ground state's band edges weren't searched for again with spin–orbit coupling, so its gap with that may be too wide."]}, "run_times": {"this_property": ["r²SCAN+SOC single point with band energies (24 atoms, 30 k-points, with a search for the band edges over many further k-points): 3.4 min on 16 vCPUs (AMD EPYC)."]}}